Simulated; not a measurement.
{"formula": "Cs3La2NpS6", "space_group": "C2/m", "property": "Mössbauer parameters", "of": {"nucleus": "237Np"}, "method": {"name": "r²SCAN+rVV10", "program": "dft", "known_error": "In our tests its isomer shifts missed 6 measured ones by 6 mm/s on average, of a range of 92."}, "notes": ["The parameters are for atoms at rest. They are calculated with harder PAW data than usual. Velocities are for the γ ray of 59.54 keV. The coupling is eQVzz, for the ground level's tabulated quadrupole moment Q of +3886 mb (Stone, IAEA, INDC(NDS)-0833, 2021).", "The isomer shift is against NpAl₂, from the density at the nucleus by a straight line that is fitted to the measured shifts of 6 sites. So few sites, of which only one is in a metal, make the known error itself unsure. The one of Np(VI) was missed by 16 mm/s when it was left out of the fit. We haven't compared this nucleus's calculated couplings with measured ones.", "Spin–orbit coupling is left out, which can move the gradients at and beside Np. In our tests it moved some heavy elements' by next to nothing, and Bi's in Bi₂Se₃ by over half.", "The gradients are those of the magnetic state, whose order, uneven filling of the orbitals or slight distortion can give a site a gradient or an asymmetry that the structure's symmetry forbids.", "The remaining notes are on the crystal's structure and ground state.", "A partly filled 5f shell has several states in r²SCAN, and a calculation can end in one that is up to 0.1 eV per atom above the lowest, with another gap and another ranking of the magnetic orders.", "The ground state's moments on neptunium are the spins alone, without the orbital moments that spin–orbit coupling brings. The real moments on neptunium, and their order, may be quite different, or they may vanish.", "r²SCAN puts the filled 5f levels of neptunium too high and the empty ones too low, so the real gap may be much wider than r²SCAN's.", "With spin–orbit coupling a gap in r²SCAN+rVV10 is usually too narrow, so it needn't be nearer the real one than the gap without.", "r²SCAN+rVV10 can choose the wrong magnetic order, or give one to a crystal that really has none."], "caution": "The crystal's structure or ground state is in some doubt; see the notes after the results.", "values": {"sites": {"Np": {"isomer_shift_mm_per_s": 24, "quadrupole_coupling_mm_per_s": null}}}, "structure": {"cell": {"a": 7.393, "b": 12.809, "c": 8.403, "beta": 107.02}, "sites": [["Cs", "2a", 0, 0, 0], ["Cs", "4g", 0, 0.3321, 0], ["La", "4h", 0, 0.1661, 0.5], ["Np", "2d", 0, 0.5, 0.5], ["S", "4i", 0.236, 0, 0.689], ["S", "8j", 0.2265, 0.3366, 0.688]], "relaxed_in": "r²SCAN+rVV10", "starting_structure": "a calculated one from the Alexandria database"}, "ground_state": {"method": "r²SCAN+rVV10", "program": "dft", "energy_above_hull_meV_per_atom": 2, "magnetic_order": "antiferromagnetic", "kind_of_order_is_decided_in_this_method": false}, "notes_on_the_results": {"notes": ["At Np the calculation gives a quadrupole coupling eQVzz of +26.18 mm/s, from Vzz = +13.4 at 53° to its shortest bond (to S) and η = 0.29, with Vzz in 10²¹ V/m².", "No quadrupole coupling is given as a value, since the f shell may be partly filled, and this calculation can't be relied on for which of its orbitals are filled.", "No hyperfine field is given, since at Np it usually comes mostly from the 5f electrons' orbital moment, which needs spin–orbit coupling.", "The remaining notes are on the crystal's structure and ground state.", "The magnetic order is undecided, since the orders that were compared may have ended in different structures or states."]}, "run_times": {"this_property": ["r²SCAN+rVV10 single point with electric field gradients (24 atoms, 64 k-points, spin-polarised, 800 eV cutoff): 6.9 min on 16 vCPUs (AMD EPYC)."]}}